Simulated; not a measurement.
{"material": "Cmcm Zr₃AlN(001) on R32 Ni₃Se₂(01-12)", "family": "joints between two conductors", "design": {"substrate": "Ni3Se2", "film": "Zr3AlN", "fit": 1}, "method": "One abrupt interface between two stoichiometric slabs in vacuum, at 0 K, with the film strained to the substrate. Indices are on the axes of each space group's standard setting. Each crystal was relaxed beforehand in r²SCAN+rVV10 in VASP. The learned potential PET-MAD ranked its faces and endings, and with D3 chose the arrangement, and but for magnetic metals and some other magnets set the film's thinning and inner displacements and each slab's far face, which DFT holds as they are. r²SCAN+rVV10 in our DFT code (PAW, 480 eV, dipole correction) relaxed up to 6 Å on each side of the interface, and the same atoms of each slab alone, for up to three pairs of endings. The values are those of the pair with the highest work of separation less the cost of its two cuts, which is the potential's less what the bare slabs gain in DFT.", "check_against_measurements": {"summary": "The works were compared with published values for 30 pairs. The 6 pairs of solid elements, whose values rest on estimated surface energies, were 0.27 J/m² off (root mean square), but the 24 of a metal on a carbide, nitride or boride, mostly measured as liquid drops and then raised by 28% (the median by which the solid metals' calculated surface energies exceed their liquids' measured surface tensions), were 1.3 J/m² too high on average, and their differences hardly beat predicting none (1.15 against 1.26 J/m²). The work functions of 41 faces, nearly all of elements, were 0.31 eV off, and 0.11 eV too low on average. Works between other compounds, and the distance, are unchecked. About a fifth of the library was added after this comparison: most of its magnets, ordered alloys and semimetals, every crystal of over 24 atoms, and those with Pr, Nd or a noble gas.", "properties": {"work of separation": {"bar": "missed, with an error in a change of 1.18 J/m², against a bar of 0.45 and 1.44 for predicting no change", "least_change_taken_as_resolved": "1.45 J/m²"}, "contact potential": {"bar": "missed, with an error in a change of 0.41 eV, against a bar of 0.30 and 0.82 for predicting no change", "least_change_taken_as_resolved": "0.45 eV"}}}, "warnings": ["Nothing tests how far the two crystals would react in time, or whether this interface could be grown. Other faces, endings or oxygen contents can give very different values."], "caution": "Some of these results are doubtful; see the notes after them.", "substrate": {"formula": "Ni3Se2", "space_group": "R32", "lattice_lengths_A": [5.96, 5.96, 7.173], "face": "(01-12)", "cells_in_the_ending": 1, "outer_planes_before_relaxing": "Se, Ni at 0.8 Å, Ni at 1.5 Å, Ni at 2.3 Å (the cut goes through a plane of Se₂, and leaves it partly filled, with Se)", "on_the_relaxed_bare_face": "each element's outermost atom lies at a depth of 0.0 Å for Se and 0.8 Å for Ni", "bare_work_function_eV": 4.9}, "film": {"formula": "Zr3AlN", "space_group": "Cmcm", "lattice_lengths_A": [3.361, 11.527, 8.983], "face": "(001)", "cells_in_the_ending": 1, "outer_planes_before_relaxing": "ZrAl, Zr at 1.9 Å, N at 2.2 Å, Zr at 2.6 Å", "on_the_relaxed_bare_face": "each element's outermost atom lies at a depth of 0.0 Å for Al, 0.2 Å for Zr and 2.3 Å for N", "note": "The lattice lengths are the unstrained crystal's, and the bare levels the strained film's.", "bare_work_function_eV": 3.88}, "fit": "5 cells of Zr₃AlN(001) on 4 of Ni₃Se₂(01-12), with [5-10] along [2-312], in 99.9 Å² and 155 atoms; the film is strained by +3.4% and −0.3% in the plane and −1.2% along its normal", "values": {"work_of_separation_J_per_m2": 3.09, "shortest_distance_across_A": 2.34, "contact_potential_eV": -1.02}, "standard_errors": {}, "definitions": {"work_of_separation_J_per_m2": "The energy to part the interface into two relaxed slabs, with the film still strained.", "shortest_distance_across_A": "The shortest distance between an atom of the substrate and one of the film.", "contact_potential_eV": "The film's work function less the substrate's, on the bare faces that join."}, "search": ["the learned potential PET-MAD, with D3's dispersion, relaxed 32 placings of 2 pairs of endings, and has a work of separation of 3.15 J/m² for this one", "Ni₃Se₂ ends, before relaxing and in one cell of its face, in Se, Ni at 0.8 Å, Ni at 1.5 Å, Ni at 2.3 Å (the cut goes through a plane of Se₂, and leaves it partly filled, with Se)", "Zr₃AlN ends, before relaxing and in one cell of its face, in ZrAl, Zr at 1.9 Å, N at 2.2 Å, Zr at 2.6 Å"], "other_endings": ["in the same DFT with Zr₃AlN ending in Zr, N at 0.4 Å, Zr at 0.8 Å, ZrAl at 2.6 Å, which ranks 0.72 J/m² behind: contact potential −1.32 eV and work of separation 2.38 J/m², with a bare work function of 3.58 eV for Zr₃AlN and Zr–Ni nearest across (its joined cell's furthest atom, of Ni, moved 1.58 Å; less sure, for a rearranged joined cell)"], "bonding": "shortest distance across 2.34 Å (Al–Ni, the film's atom first); contacts within 1.17 times their covalent radii and 0.7 Å of both atoms' shortest: Al–Ni 9.0 per nm² at 2.34–2.54 Å, Zr–Ni 10.0 per nm² at 2.55–2.82 Å, Zr–Se 12.0 per nm² at 2.60–2.85 Å, Al–Se 7.0 per nm² at 2.60–2.71 Å", "structure": {"cell_A": [[8.38, 5.96, 0.0], [-8.38, 5.96, 0.0], [0.0, 0.0, 38.4]], "symbols": "Se Ni Ni Ni Se Se Ni Ni Ni Se Se Ni Ni Ni Se Se Ni Ni Ni Se Se Ni Ni Ni Se Se Ni Ni Ni Se Se Ni Ni Ni Se Se Ni Ni Ni Se Se Ni Ni Ni Se Se Ni Ni Ni Se Se Ni Ni Ni Se Se Ni Ni Ni Se Se Ni Ni Ni Se Se Ni Ni Ni Se Se Ni Ni Ni Se Se Ni Ni Ni Se Zr N Zr Zr Al Zr N Zr Zr Al Zr N Zr Zr Al Zr N Zr Zr Al Zr N Zr Zr Al Zr N Zr Zr Al Zr N Zr Zr Al Zr N Zr Zr Al Zr N Zr Zr Al Zr N Zr Zr Al Zr N Zr Zr Al Zr N Zr Zr Al Zr N Zr Zr Al Zr N Zr Zr Al Zr N Zr Zr Al", "substrate_atoms": 80, "positions_from_the_learned_potential_A": [[-3.42, 8.88, 7.26], [-1.33, 9.35, 8.09], [-0.01, 7.49, 8.94], [5.04, 3.78, 9.49], [-3.18, 5.95, 10.18], [-1.24, 8.95, 10.33], [-1.12, 6.71, 11.0], [-0.1, 10.45, 11.72], [-3.23, 6.7, 12.45], [-3.18, 8.94, 13.15], [-1.16, 5.96, 13.25], [-1.11, 9.67, 13.92], [-0.04, 7.45, 14.68], [5.17, 3.72, 15.43], [-3.11, 5.89, 16.2], [-1.04, 8.97, 16.19], [-1.02, 6.83, 17.13], [3.6, 4.4, 17.55], [-3.3, 8.21, 17.38], [-2.25, 7.04, 19.09], [0.77, 2.92, 7.26], [2.86, 3.39, 8.09], [-4.2, 7.49, 8.94], [0.85, 3.78, 9.49], [-7.37, 5.95, 10.18], [2.95, 2.99, 10.33], [-5.31, 6.71, 11.0], [4.09, 4.49, 11.72], [0.96, 0.74, 12.45], [1.01, 2.98, 13.15], [-5.35, 5.96, 13.25], [3.09, 3.7, 13.92], [-4.16, 7.41, 14.69], [0.95, 3.78, 15.43], [-7.39, 5.94, 16.16], [2.96, 2.84, 16.07], [-5.27, 6.58, 16.88], [-0.05, 4.57, 17.76], [0.88, 10.26, 17.84], [-5.39, 7.63, 18.98], [0.77, 8.88, 7.26], [2.86, 9.35, 8.09], [4.18, 7.49, 8.94], [0.85, 9.74, 9.49], [1.01, 5.95, 10.18], [2.95, 8.95, 10.33], [3.07, 6.71, 11.0], [-4.29, 4.49, 11.72], [0.96, 6.7, 12.45], [1.01, 8.94, 13.15], [3.03, 5.96, 13.25], [3.1, 9.68, 13.92], [4.13, 7.48, 14.66], [1.0, 9.72, 15.34], [1.03, 6.04, 16.22], [3.02, 8.97, 16.19], [3.11, 6.76, 16.93], [-1.87, 10.29, 17.8], [1.22, 7.33, 18.38], [4.95, 8.25, 18.7], [-3.42, 2.92, 7.26], [-1.33, 3.39, 8.09], [-0.01, 1.53, 8.94], [-3.34, 3.78, 9.49], [5.2, 5.95, 10.18], [-1.24, 2.99, 10.33], [7.26, 6.71, 11.0], [-0.1, 4.49, 11.72], [5.15, 6.7, 12.45], [-3.18, 2.98, 13.15], [7.22, 5.96, 13.25], [-1.1, 3.72, 13.93], [-0.06, 1.51, 14.7], [-3.2, 3.7, 15.39], [5.21, 5.94, 16.06], [-1.12, 3.02, 16.2], [7.26, 6.64, 17.01], [-4.14, 4.36, 17.74], [5.02, 6.09, 18.38], [-0.31, 1.82, 18.96], [-0.33, 4.43, 31.14], [-3.68, 8.97, 30.92], [-1.99, 7.47, 30.46], [-2.0, 3.5, 28.61], [-0.32, 5.87, 28.67], [-1.99, 7.4, 26.82], [-3.67, 8.89, 26.42], [-0.32, 4.42, 26.02], [-0.32, 8.28, 24.21], [-2.04, 5.96, 24.25], [-0.32, 4.49, 22.42], [-3.68, 8.87, 21.99], [-2.04, 7.28, 21.71], [-1.91, 3.95, 19.83], [0.01, 5.96, 19.75], [3.03, 4.43, 31.14], [-0.33, 8.97, 30.92], [1.36, 7.47, 30.46], [1.36, 3.5, 28.61], [3.03, 5.87, 28.67], [1.36, 7.4, 26.82], [-0.32, 8.89, 26.42], [3.03, 4.42, 26.02], [3.06, 8.29, 24.18], [1.39, 5.96, 24.24], [3.06, 4.48, 22.35], [-0.33, 8.8, 22.03], [1.4, 7.32, 21.68], [1.41, 3.56, 19.83], [2.91, 5.96, 19.48], [-3.68, 4.43, 31.14], [1.35, 3.02, 30.92], [-5.35, 7.47, 30.46], [3.03, 9.46, 28.61], [-3.67, 5.87, 28.67], [-5.34, 7.4, 26.82], [1.36, 2.93, 26.42], [-3.67, 4.42, 26.02], [-3.68, 8.34, 24.22], [-5.38, 5.98, 24.21], [-3.73, 4.39, 22.4], [1.35, 2.99, 22.0], [-5.4, 7.42, 21.7], [2.7, 9.1, 19.62], [-4.27, 5.56, 19.88], [-2.0, 10.39, 31.14], [3.03, 8.97, 30.92], [4.71, 7.47, 30.46], [4.71, 3.5, 28.61], [6.38, 5.87, 28.67], [4.71, 7.4, 26.82], [3.03, 8.89, 26.42], [-2.0, 10.38, 26.02], [-2.01, 2.39, 24.19], [4.75, 5.97, 24.16], [-1.94, 10.34, 22.37], [3.04, 8.83, 21.94], [4.75, 7.36, 21.43], [4.74, 3.61, 19.79], [6.76, 5.65, 19.83], [1.35, 10.39, 31.14], [-2.0, 3.02, 30.92], [-0.32, 1.51, 30.46], [-0.32, 9.46, 28.61], [-7.02, 5.87, 28.67], [-0.32, 1.44, 26.82], [-1.99, 2.93, 26.42], [1.35, 10.38, 26.02], [1.35, 2.42, 24.21], [8.08, 5.98, 24.19], [1.35, 10.33, 22.32], [-2.01, 2.97, 21.92], [-0.32, 1.5, 21.66], [-0.4, 9.01, 19.73], [-7.19, 5.62, 19.81]], "relaxed_positions_A": [[-3.42, 8.88, 7.26], [-1.33, 9.35, 8.09], [-0.01, 7.49, 8.94], [5.04, 3.78, 9.49], [-3.18, 5.95, 10.18], [-1.24, 8.95, 10.33], [-1.12, 6.71, 11.0], [-0.1, 10.45, 11.72], [-3.23, 6.7, 12.45], [-3.18, 8.94, 13.15], [-1.16, 5.96, 13.25], [-1.08, 9.67, 13.89], [-0.01, 7.44, 14.68], [5.24, 3.74, 15.33], [-3.09, 5.86, 16.17], [-1.04, 8.93, 16.12], [-1.06, 6.78, 17.15], [2.39, 4.52, 17.77], [-3.38, 8.77, 17.51], [-2.39, 7.32, 19.0], [0.77, 2.92, 7.26], [2.86, 3.39, 8.09], [-4.2, 7.49, 8.94], [0.85, 3.78, 9.49], [-7.37, 5.95, 10.18], [2.95, 2.99, 10.33], [-5.31, 6.71, 11.0], [4.09, 4.49, 11.72], [0.96, 0.74, 12.45], [1.01, 2.98, 13.15], [-5.35, 5.96, 13.25], [3.08, 3.71, 13.93], [-4.16, 7.43, 14.67], [0.98, 3.8, 15.53], [-7.25, 5.97, 16.14], [3.11, 3.02, 16.12], [-5.13, 6.79, 16.88], [-0.14, 4.52, 17.79], [1.14, 10.2, 17.84], [-5.65, 7.5, 19.04], [0.77, 8.88, 7.26], [2.86, 9.35, 8.09], [4.18, 7.49, 8.94], [0.85, 9.74, 9.49], [1.01, 5.95, 10.18], [2.95, 8.95, 10.33], [3.07, 6.71, 11.0], [-4.29, 4.49, 11.72], [0.96, 6.7, 12.45], [1.01, 8.94, 13.15], [3.03, 5.96, 13.25], [3.1, 9.68, 13.92], [4.13, 7.5, 14.68], [1.0, 9.72, 15.35], [1.05, 6.06, 16.33], [3.0, 8.99, 16.24], [3.16, 6.87, 17.08], [-1.44, 10.37, 17.86], [1.12, 6.97, 18.59], [4.66, 7.54, 18.83], [-3.42, 2.92, 7.26], [-1.33, 3.39, 8.09], [-0.01, 1.53, 8.94], [-3.34, 3.78, 9.49], [5.2, 5.95, 10.18], [-1.24, 2.99, 10.33], [7.26, 6.71, 11.0], [-0.1, 4.49, 11.72], [5.15, 6.7, 12.45], [-3.18, 2.98, 13.15], [7.22, 5.96, 13.25], [-1.09, 3.72, 13.97], [-0.0, 1.54, 14.7], [-3.23, 3.7, 15.41], [5.29, 5.98, 15.98], [-1.13, 3.02, 16.22], [7.38, 6.64, 16.82], [-4.36, 4.52, 17.72], [4.73, 5.3, 18.16], [-0.47, 1.53, 18.99], [-0.52, 4.26, 31.22], [-3.88, 8.81, 31.0], [-2.19, 7.3, 30.54], [-2.19, 3.34, 28.69], [-0.52, 5.71, 28.75], [-2.19, 7.23, 26.9], [-3.87, 8.72, 26.5], [-0.52, 4.25, 26.1], [-0.52, 8.14, 24.29], [-2.23, 5.79, 24.29], [-0.53, 4.31, 22.44], [-3.88, 8.72, 22.1], [-2.25, 7.15, 21.71], [-2.17, 3.41, 19.84], [-0.47, 5.76, 19.8], [2.83, 4.26, 31.22], [-0.52, 8.81, 31.0], [1.16, 7.3, 30.54], [1.16, 3.34, 28.69], [2.84, 5.71, 28.75], [1.16, 7.23, 26.9], [-0.52, 8.72, 26.5], [2.83, 4.25, 26.1], [2.85, 8.16, 24.27], [1.17, 5.81, 24.31], [2.84, 4.29, 22.46], [-0.53, 8.66, 22.05], [1.17, 7.16, 21.71], [1.13, 3.45, 19.91], [2.81, 5.79, 19.75], [-3.88, 4.26, 31.22], [1.15, 2.85, 31.0], [-5.54, 7.3, 30.54], [2.84, 9.3, 28.69], [-3.87, 5.71, 28.75], [-5.54, 7.23, 26.9], [1.16, 2.76, 26.5], [-3.87, 4.25, 26.1], [-3.88, 8.16, 24.3], [-5.57, 5.79, 24.28], [-3.91, 4.26, 22.39], [1.15, 2.8, 22.09], [-5.59, 7.21, 21.73], [2.7, 9.0, 19.72], [-4.13, 5.52, 19.82], [-2.2, 10.22, 31.22], [2.83, 8.81, 31.0], [4.51, 7.3, 30.54], [4.51, 3.34, 28.69], [6.19, 5.71, 28.75], [4.51, 7.23, 26.9], [2.84, 8.72, 26.5], [-2.2, 10.21, 26.1], [-2.19, 2.24, 24.27], [4.55, 5.82, 24.28], [-2.15, 10.19, 22.44], [2.84, 8.68, 22.04], [4.55, 7.19, 21.65], [4.46, 3.42, 19.95], [6.39, 5.52, 19.91], [1.15, 10.22, 31.22], [-2.2, 2.85, 31.0], [-0.52, 1.34, 30.54], [-0.52, 9.3, 28.69], [-7.22, 5.71, 28.75], [-0.51, 1.27, 26.9], [-2.19, 2.76, 26.5], [1.16, 10.21, 26.1], [1.15, 2.24, 24.3], [7.88, 5.81, 24.27], [1.15, 10.18, 22.38], [-2.2, 2.81, 22.02], [-0.51, 1.28, 21.71], [-0.45, 8.97, 19.74], [-7.28, 5.51, 19.83]], "largest_force_eV_per_A": 0.035}, "notes_on_the_results": {"warnings": ["The joined cell has rearranged, moving an atom of Ni in Ni₃Se₂ by 2.5 Å, and another search could end elsewhere.", "The crystals have begun to react or mix, and the values include that. These atoms have lost at least half of their shortest bonds to their own crystal, and are bonded to the other: 3 Se of Ni₃Se₂ (from Ni to Al) and 1 Se of Ni₃Se₂ (from Ni to Zr)."]}, "run_times": ["structure search with the learned potential PET-MAD and D3 (155 atoms): 391 s on 16 vCPUs (AMD EPYC).", "r²SCAN+rVV10 relaxation of a slab in our DFT code, 5 runs (75 to 155 atoms): 60 to 1,403 s each on 16 vCPUs (Intel Xeon).", "r²SCAN+rVV10 single point of a slab in our DFT code, 5 runs (75 to 155 atoms): 61 to 1,070 s each on 16 vCPUs (AMD EPYC, Intel Xeon)."]}